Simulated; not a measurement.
{"formula": "AgV2(P2O7)2", "space_group": "P-1", "property": "surface energy and work function", "of": {"face": "(0 1 0)", "termination": "half a plane of AgV, with O at 0.66 Å beneath it as cut"}, "method": {"name": "r²SCAN on a slab", "program": "dft"}, "notes": ["The cut leaves half of one plane on each side, and a face that ends in a whole plane can have very different values.", "The slab is bare and stoichiometric. A learned potential (PET-OMat) chose its cut and starting positions, from which r²SCAN relaxed it.", "The remaining notes are on the crystal's structure and ground state.", "Without a U, r²SCAN can turn an insulating oxide or halide with moments into a metal.", "r²SCAN can give a metal moments that are too large, or that the real one lacks, and can choose the wrong order."], "caution": "Some of these results are doubtful; see the notes after them.", "structure": {"cell": {"a": 4.798, "b": 6.962, "c": 7.953, "alpha": 91, "beta": 93.95, "gamma": 105.2}, "sites": [["Ag", "1a", 0, 0, 0], ["V", "1b", 0, 0, 0.5], ["V", "1e", 0.5, 0.5, 0], ["P", "2i", 0.0099, 0.6253, 0.7538], ["P", "2i", 0.3788, 0.7647, 0.302], ["O", "2i", 0.1015, 0.8018, 0.6462], ["O", "2i", 0.1529, 0.3298, 0.0965], ["O", "2i", 0.1782, 0.9011, 0.3085], ["O", "2i", 0.2101, 0.5473, 0.3595], ["O", "2i", 0.2656, 0.5463, 0.8106], ["O", "2i", 0.3619, 0.1779, 0.5696], ["O", "2i", 0.4561, 0.7422, 0.1214]], "relaxed_in": "r²SCAN", "starting_structure": "a guess, made by putting other elements into another crystal's structure, and relaxing or resizing it with learned potentials", "slab": {"atoms": 84, "thickness_A": 13.4, "surface_cell": {"a": 7.95, "b": 9.6, "gamma": 94.0}}}, "values": {"surface_energy_J_per_m2": null, "work_function_eV": null}, "ground_state": {"method": "r²SCAN", "program": "dft", "energy_above_hull_meV_per_atom": 0, "magnetic_order": "ferromagnetic"}, "notes_on_the_results": {"notes": ["More than 3.5 Å below the face, neighbouring atoms move 0.5 Å against each other as the slab relaxes, so it may no longer be a piece of this crystal. So its figures are unreliable, and none is given as a value.", "The cut breaks 7.9 V–O (1.89 to 1.99 Å) and 2.6 Ag–O (2.32 Å) bonds per nm², besides 5.3 Ag–O (2.70 to 2.99 Å) contacts, for the two new faces together.", "In r²SCAN+U (U = 1 eV on V) the crystal has a gap of 0.35 eV. Here it's relaxed and cut without the U, which our slabs keep only for closed shells, or for magnets with a clear gap. The slab's d or f electrons may still have settled in other orbitals than the crystal's, which isn't checked directly.", "The remaining notes are on the crystal's structure and ground state.", "The ground state's Fermi level lies about 0.7 eV above a gap of about 0.4 eV, with 3 electrons between them for every 21 atoms, and about 0.2 eV below a gap of about 0.3 eV, with 1 hole between them for every 21 atoms."], "on_the_method": {"known_error": "None applies, since it gives no value."}}, "run_times": {"this_property": ["The learned potential PET-OMat, first guess at the structure, which DFT may not use (21 atoms): 10 s on 4 vCPUs (AMD EPYC).", "The learned potential PET-OMat, screening and relaxations of candidate slabs, 3 runs (at most 96 atoms): from 5.0 min (1 face) to 10 min (13 faces) on 16 vCPUs (AMD EPYC), summing to 21 min.", "r²SCAN relaxation in a fixed cell, 4 runs (spin-polarised, cell with vacuum): from 14 min (84 atoms, 20 k-points, 12 steps) to 17 min (63 atoms, 32 k-points, 16 steps) on 16 vCPUs (Intel Xeon), summing to 63 min.", "r²SCAN single point, 8 runs (spin-polarised): from 2.7 min (21 atoms, 936 k-points) to 15 min (63 atoms, 72 k-points, cell with vacuum) on 16 vCPUs (Intel Xeon), summing to 66 min.", "Together these used 40 vCPU-hours.", "These runs were for 4 cuts of its faces together."]}}